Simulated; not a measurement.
{"formula": "Sr2BiAlS5", "space_group": "Cmc2_1", "property": "band gap", "method": {"name": "HSE06, without phonons or spin–orbit coupling, but for the values that name the coupling", "program": "dft", "known_error": "In our tests on 56 compounds of Tl, Pb or Bi, HSE06 without spin–orbit coupling missed the measured gap by 0.5 eV on average, and was usually too wide."}, "notes": ["HSE06's band edges were sought on its k-mesh, at points where the ground state's bands lie at or near their edges, and where its own levels pointed to a narrower gap. So a place that symmetry doesn't fix is usually taken from those bands, and is only rough.", "The change that spin–orbit coupling makes to the gap is from HSE06 made self-consistent with it.", "In our tests on 16 gaps under 4 eV, HSE06 with the coupling was 0.2 eV narrower than measured on average, and it can be 1 eV narrower in an ionic crystal.", "Coordinates of k are in the reciprocal axes of the conventional cell."], "values": {"band_gap_eV": 2.82, "gap_type": "indirect", "valence_top_at": "near k = (0.2, 1, 0)", "conduction_bottom_at": "near k = (0, 0.77, 0.21)", "least_direct_gap_eV": 2.98, "least_direct_gap_at": "near k = (0, 0.73, 0)", "band_gap_with_spin_orbit_eV": 2.25, "least_direct_gap_with_spin_orbit_eV": 2.42}, "structure": {"cell": {"a": 3.971, "b": 17.741, "c": 12.581}, "sites": [["Sr", "4a", 0, 0.1115, 0], ["Sr", "4a", 0, 0.1262, 0.3504], ["Bi", "4a", 0, 0.2032, 0.646], ["Al", "4a", 0, 0.4505, 0.263], ["S", "4a", 0, 0.0245, 0.6716], ["S", "4a", 0, 0.2867, 0.9951], ["S", "4a", 0, 0.3271, 0.31], ["S", "4a", 0, 0.3484, 0.6729], ["S", "4a", 0, 0.4919, 0.9184]], "relaxed_in": "r²SCAN", "starting_structure": "a calculated one from the Alexandria database"}, "ground_state": {"method": "r²SCAN", "program": "dft", "energy_above_hull_meV_per_atom": 12, "band_gap_eV": 2.46, "band_gap_with_spin_orbit_eV": 1.91, "magnetic_order": "none"}, "run_times": {"this_property": ["HSE06 single point with band energies, 2 runs (18 atoms): 23 s (10 k-points, bands at 4 k-points) and 39 s (24 k-points, bands at 5 k-points) on 16 vCPUs (AMD EPYC).", "HSE06+SOC single point with band energies (18 atoms, 10 k-points, bands at 4 k-points): 92 s on 32 vCPUs (AMD EPYC).", "Together these used 66 vCPU-minutes."]}}